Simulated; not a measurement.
{"formula": "MnNi", "space_group": "Pm-3m", "property": "relaxed structure and formation energy", "method": {"name": "r²SCAN", "program": "dft", "known_error": "On magnetic metals in our tests, it missed measured formation enthalpies by 0.08 eV per atom and volumes by 2% on average."}, "notes": ["A learned potential took the relaxation's first steps, and DFT finished it. No distortion of lower symmetry was looked for, except any that an order of spins or orbitals brings, so the crystal may be unstable against one.", "The hull is built from a list of measured and predicted phases of these elements, in the same method. Most of those were relaxed by a learned potential and then loosely by DFT, which in a few left the potential's cell as it was.", "In our tests the cohesive energies of 22 transition metals missed by 0.4 eV per atom on average, and a compound carries its elements' errors in proportion.", "The states at the Fermi level are averaged over about 0.1 eV.", "The formation energy is relative to antiferromagnetic δ-Mn (lower in r²SCAN than its usual form) and ferromagnetic fcc Ni.", "Our list of phases has no other structure of this formula, so none was compared.", "r²SCAN can give a metal moments that are too large, or that the real one lacks, and can choose the wrong order.", "r²SCAN's large moments on Mn made several metals' volumes over 5% too large in our tests."], "values": {"formation_energy_eV_per_atom": -0.292, "energy_above_hull_meV_per_atom": 0, "cohesive_energy_eV_per_atom": 4.23, "band_gap_eV": 0.0, "states_at_fermi_level_per_eV_per_atom": 0.51, "unenhanced_sommerfeld_coefficient_mJ_per_K2_per_mol_of_atoms": 1.19, "density_g_per_cm3": 7.57, "volume_Å3_per_atom": 12.46, "magnetic_order": "ferromagnetic", "kind_of_order_is_decided_in_this_method": true, "net_moment_μB_per_formula_unit": 4.81, "dimensions_of_bonding": 3, "is_polar": false, "nearest_neighbours_Å": {"Mn–Ni": 2.53}, "neighbours": {"Mn": "8 Ni at 2.53 Å and 6 Mn at 2.92 Å", "Ni": "8 Mn at 2.53 Å and 6 Ni at 2.92 Å"}, "lowest_mixture_of_other_formulas": [{"formula": "Mn3Ni2", "space_group": "P4/mmm", "share_of_atoms": 0.714, "formation_energy_eV_per_atom": -0.235, "structure_is_by_analogy": true}, {"formula": "MnNi3", "space_group": "Pm-3m", "share_of_atoms": 0.286, "formation_energy_eV_per_atom": -0.203, "structure_is_from": "the Materials Project"}], "energy_above_that_mixture_meV_per_atom": -66}, "measured": ["Measured on NiMn (L1_0, P4/mmm): Sommerfeld coefficient 0.31 mJ/(K²·mol of atoms) (low-temperature specific heat).", "Measured on NiMn (L1_0, P4/mmm): band gap 0 eV (a metal, no gap).", "Measured: volume 13.23 Å³/atom (diffraction)."], "structure": {"cell": {"a": 2.921}, "sites": [["Mn", "1a", 0, 0, 0], ["Ni", "1b", 0.5, 0.5, 0.5]], "relaxed_in": "r²SCAN", "before_relaxation": {"source": "a calculated one from the Materials Project", "space_group": "Pm-3m", "cell": {"a": 2.915}, "sites": [["Mn", "1a", 0, 0, 0], ["Ni", "1b", 0.5, 0.5, 0.5]]}}, "notes_on_the_results": {"notes": ["The relaxed crystal is itself among the listed phases, one from the Materials Project, and the Materials Project or the COD lists a sample in its space group."]}, "run_times": {"relaxation_and_ground_state": ["r²SCAN single point, 8 runs (spin-polarised): from 3 s (2 atoms, 500 k-points) to 32 s (8 atoms, 864 k-points, light settings) on 4 vCPUs, summing to 97 s.", "r²SCAN relaxation, 6 runs (spin-polarised): from 25 s (4 atoms, 9×9×9 k-mesh, 4 steps) to 2.9 min (4 atoms, 784 k-points, 12 steps) on 4 vCPUs (Intel Xeon), summing to 6.7 min.", "r²SCAN relaxation (4 atoms, 4,212 k-points, spin-polarised, 4 steps): 82 s on 16 vCPUs (AMD EPYC).", "r²SCAN single point with band energies, 3 runs (2 atoms, 8,788 k-points, spin-polarised): from 19 s (bands at 4 k-points) to 24 s (bands at 288 k-points) on 4 vCPUs (Intel Xeon), summing to 64 s.", "Together these used 59 vCPU-minutes."]}}